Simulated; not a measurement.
{"formula": "MgIBr", "space_group": "P2_1/m", "property": "relaxed structure and formation energy", "method": {"name": "r²SCAN+rVV10", "program": "our DFT code", "known_error": "On layered crystals in our tests, it missed measured formation enthalpies by 0.08 eV per atom and volumes by 1.9% on average. Its competing phases and elements may have used any of our builds. Put on one zero, their energies agreed within 0.13 meV per atom in nine of ten, but about one magnetic run in fifty ended in another state."}, "notes": ["The values with spin–orbit coupling rest on a further run, with no atom moved. All the others leave it out. In our tests on six compounds, our DFT code and VASP differed by 0.01 eV per atom on average in the coupling's effect on the formation energy.", "The hull is built from a list of measured and predicted phases of these elements, in the same method. Most of those were relaxed by a learned potential and then loosely by DFT, which in a few left the potential's cell as it was.", "The formation energy is relative to hcp Mg, solid I₂ and solid Br₂.", "The gap of a halide in r²SCAN+rVV10 is typically 25 to 35% too narrow, by our tests.", "With spin–orbit coupling a gap in r²SCAN+rVV10 is usually too narrow, so it needn't be nearer the real one than the gap without."], "structure": {"cell": {"a": 6.732, "b": 4.008, "c": 6.897, "beta": 92.33}, "sites": [["Mg", "2e", 0.0039, 0.25, 0.2409], ["I", "2e", 0.2521, 0.25, 0.5943], ["Br", "2e", 0.7817, 0.25, 0.9097]], "relaxed_in": "r²SCAN+rVV10", "before_relaxation": {"source": "a calculated one from the Alexandria database", "space_group": "P-1", "cell": {"a": 4.064, "b": 6.981, "c": 7.625, "alpha": 93.45, "beta": 90.54, "gamma": 90.01}, "sites": [["Mg", "2i", 0.2504, 0.2417, 0], ["I", "2i", 0.2538, 0.5967, 0.2261], ["Br", "2i", 0.2465, 0.9033, 0.8086]]}}, "values": {"formation_energy_eV_per_atom": -1.453, "energy_above_hull_meV_per_atom": 13, "cohesive_energy_eV_per_atom": 3.04, "band_gap_eV": 4.25, "gap_is_direct": true, "least_direct_gap_eV": 4.25, "density_g_per_cm3": 4.13, "volume_Å3_per_atom": 30.99, "magnetic_order": "none", "formation_energy_with_spin_orbit_eV_per_atom": -1.442, "band_gap_with_spin_orbit_eV": 4.04, "least_direct_gap_with_spin_orbit_eV": 4.04, "dimensions_of_bonding": 2, "is_polar": false, "nearest_neighbours_Å": {"Mg–Br": 2.68, "Mg–I": 2.9}, "neighbours": {"Mg": "3 Br (1 at 2.68 and 2 at 2.70 Å) and 3 I at 2.90 Å [MgBr₃I₃ octahedron, angles 87 to 96°]", "I": "3 Mg at 2.90 Å", "Br": "3 Mg (1 at 2.68 and 2 at 2.70 Å)"}, "shortest_distances_of_other_pairs_Å": {"Mg–Mg": 3.88}, "lowest_mixture_of_other_formulas": [{"formula": "MgBr2", "space_group": "P-3m1", "share_of_atoms": 0.5, "formation_energy_eV_per_atom": -1.71, "structure_is_from": "the Materials Project"}, {"formula": "MgI2", "space_group": "P-3m1", "share_of_atoms": 0.5, "formation_energy_eV_per_atom": -1.223, "structure_is_from": "the Materials Project"}], "energy_above_that_mixture_meV_per_atom": 13}, "notes_on_the_results": {"notes": ["DFT reaches this structure both by itself and after a learned potential has taken the relaxation's first steps. No distortion of lower symmetry was looked for, except any that an order of spins or orbitals brings, so the crystal may be unstable against one.", "The crystal's relaxation began in space group P-1 with 6 atoms in the primitive cell, and ended within 0.03 Å of the higher symmetry of space group P2_1/m.", "Through its 3 I and 3 Br, Mg shares edges with 6 Mg.", "The strongest bonds, judged by their lengths, form layers, and the shortest contact between those is I–Br at 4.10 Å.", "Another structure of this formula, one from Alexandria in space group C2/m, lies 4 meV per atom below the crystal, which counts as a tie, and has nearly the same volume.", "No moments survive from a start with parallel spins.", "The band gap is direct, at Γ."]}, "run_times": {"relaxation_and_ground_state": ["The learned potential PET-MAD, first guess at the structure, which DFT may not use (6 atoms): 18 s on 4 vCPUs (AMD EPYC).", "Our DFT code, r²SCAN+rVV10 single point, 3 runs (6 atoms): from 11 s (40 k-points) to 41 s (48 k-points, spin-polarised) on 4 vCPUs (Intel Xeon), summing to 79 s.", "Our DFT code, r²SCAN+rVV10 relaxation, 2 runs (6 atoms): 14 s (192 k-points, 4 steps) and 20 s (48 k-points, 6 steps) on 16 vCPUs (Intel Xeon).", "Our DFT code, r²SCAN+rVV10 relaxation, 2 runs (6 atoms): 18 s (32 k-points, 6 steps) and 22 s (40 k-points, 2 steps) on 4 vCPUs (Intel Xeon).", "Our DFT code, r²SCAN+rVV10 single point with band energies (6 atoms, 48 k-points, bands at 176 k-points): 8 s on 16 vCPUs (Intel Xeon).", "Our DFT code, r²SCAN+rVV10 single point with band energies (6 atoms, 48 k-points, bands at 7 k-points): 14 s on 4 vCPUs (Intel Xeon).", "Our DFT code, r²SCAN+rVV10+SOC single point with band energies, 2 runs (6 atoms, 40 k-points): 8 s (bands at 12 k-points) and 11 s (with a search for the band edges over many further k-points) on 16 vCPUs (Intel Xeon).", "Together these used 26 vCPU-minutes."]}}